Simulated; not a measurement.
{"formula": "K2CaZr(C2O4)4·8H2O", "space_group": "I-4", "property": "Bader charges", "method": {"name": "r²SCAN+rVV10, with Bader's analysis of the density", "program": "our DFT code", "known_error": "In our tests on over 100 crystals, our DFT code's and VASP's mean charges of an element differed by 0.01 e in the median, and by about 0.3 e at most, in perchlorates, where our DFT code's match a calculation with all the electrons."}, "notes": ["A Bader charge is not an oxidation state: in a salt it's usually smaller, and in an alloy it also counts how the atoms share the space.", "Our own script averages the atoms' charges, and gives any maximum of the density on a bond between two like atoms of a non-metal or metalloid to those atoms.", "The remaining notes are on the crystal's structure and ground state.", "The gap in r²SCAN+rVV10 is typically 20 to 30% too narrow, by our tests."], "structure": {"cell": {"a": 11.293, "c": 8.663}, "sites": [["K", "2a", 0, 0, 0], ["K", "2c", 0, 0.5, 0.25], ["Ca", "2b", 0, 0, 0.5], ["Zr", "2d", 0, 0.5, 0.75], ["H", "8g", 0.0921, 0.2589, 0.9904], ["H", "8g", 0.0913, 0.7543, 0.2624], ["H", "8g", 0.1689, 0.2502, 0.139], ["H", "8g", 0.1682, 0.7488, 0.1125], ["C", "8g", 0.0016, 0.7219, 0.5467], ["C", "8g", 0.0073, 0.2314, 0.7122], ["O", "8g", 0.0067, 0.6102, 0.5368], ["O", "8g", 0.0037, 0.7938, 0.4389], ["O", "8g", 0.0052, 0.3129, 0.8154], ["O", "8g", 0.0159, 0.1244, 0.7342], ["O", "8g", 0.1484, 0.2082, 0.0436], ["O", "8g", 0.147, 0.7048, 0.206]], "relaxed_in": "r²SCAN+rVV10", "starting_structure": "a calculated one from the Materials Project"}, "values": {"mean_charges_e": {"K": 0.89, "Ca": 1.66, "Zr": 2.74, "H": 0.62, "C": 1.75, "O": -1.26}, "mean_basin_volumes_Å3": {"K": 19.6, "Ca": 11.4, "Zr": 9.8, "H": 2.1, "C": 5.4, "O": 17.3}}, "ground_state": {"method": "r²SCAN+rVV10", "program": "our DFT code", "energy_above_hull_meV_per_atom": 35, "magnetic_order": "none"}, "run_times": {"this_property": ["Our DFT code, r²SCAN+rVV10 single point with Bader charges (52 atoms, 96 k-points): 29 s on 16 vCPUs (AMD EPYC)."]}}